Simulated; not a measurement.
{"material": "Ni(111) on BiOCl(001) (matlockite structure)", "family": "metal films on oxides and halides", "design": {"metal": "Ni(111)", "substrate": "BiOCl(001)"}, "interface": "Ni(111) on BiOCl(001) (matlockite structure)", "metal_structure": "fcc", "model": "A clean film on a clean face, at 0 K. It is strained to a common cell with at least six of its atoms to a layer, and never to a smaller one or a multiple of that, even where the two lattices match, so it usually meets the face at many different sites. The work of adhesion is the work to part them, or twice the metal's surface energy if that is less. The contact angle follows from it by the Young–Dupré equation.", "method": "r²SCAN+rVV10 with PAW at 450 eV, in the DFT code. The learned potential PET-MAD searched for the face's reconstruction and the film's placing, and DFT relaxed the lowest that it found, with the ceramic's lower half held and the film's outer layers rigid. There is no dipole correction. Each material's crystal and surface energy, and an insulator's band edges, were calculated once beforehand, and aren't among this design's timed runs.", "check_against_measurements": {"summary": "The work of adhesion was compared with published wetting, mostly read at second hand (Harding 1970, Ogino 1973, Li 1992, Gladkikh 2015, and others). Nearly all is of liquid drops, whose works were divided by 0.78, the median ratio of the liquids' measured tensions to the calculated surface energies. On 46 pairs, changes were 0.73 J/m² off, against 0.84 for predicting none, but changes of substrate alone were no better than predicting none, and Fe, Co and Ni on silica came out about 1 J/m² too low. So the least change is supported only for a change of metal. A single contact angle, fitted to all pairs, does better, at 0.60. Pairs that reacted in the laboratory were left out, though some are allowed here, such as Ti on MgO. The angle was not scored, and the height and the barrier are unchecked. Three pairs that were found later, on Y₂O₃ and BaTiO₃, were missed by 0.4 to 0.6 J/m², and leave those figures nearly as they are. Only 16 of the listed crystals were compared, so the rest are unchecked, as are films of Sb, Bi and compounds.", "properties": {"work of adhesion": {"bar": "missed, with an error in a change of 0.73 J/m² where at most 0.45 was allowed, and 73% of signs right where 80% were needed", "least_change_taken_as_resolved": "0.8 J/m²"}}, "failed": {"a work of adhesion's change between two substrates": "an error in a change of 0.68 J/m², against a bar of 0.45 and 0.60 for predicting no change"}}, "warnings": ["A barrier below about 1 eV may be no barrier at all, since r²SCAN's Fermi level stops near its own conduction edge, which lies up to 0.8 eV below HSE06's.", "The pair was screened for reactions by a potential with no spin, which can miss this metal's.", "There is no spin–orbit coupling, which weakens the bonds of metallic bismuth, and lowers the conduction edge of a compound of lead or bismuth."], "caution": "Some of these results are doubtful; see the notes after them.", "work_of_adhesion_J_per_m2": 0.5, "work_to_part_J_per_m2": 0.5, "work_to_part_before_sides_relax_J_per_m2": 0.56, "work_to_part_by_PET_MAD_J_per_m2": 0.33, "given_back_as_sides_relax_J_per_m2": {"film": 0.04, "ceramic": 0.01}, "contact_angle_degrees": 143, "metal_surface_energy_J_per_m2": 2.47, "ceramic_surface_energy_mean_of_both_faces_J_per_m2": 0.21, "first_layer_above_highest_ceramic_atom_angstrom": 2.36, "first_layer_to_nearest_ceramic_atom": {"Ni–Cl": {"least_angstrom": 2.38, "mean_angstrom": 2.86, "film_atoms": 15, "film_atoms_near_the_least": 6, "near_means_within_angstrom": 0.35}, "Ni–Bi": {"least_angstrom": 3.84, "mean_angstrom": 4.09, "film_atoms": 15, "film_atoms_near_the_least": 9, "near_means_within_angstrom": 0.35}, "Ni–O": {"least_angstrom": 5.04, "mean_angstrom": 5.12, "film_atoms": 15, "film_atoms_near_the_least": 15, "near_means_within_angstrom": 0.35}}, "in_the_top_angstrom_of_a_cell_of_the_bare_face": "1 Cl", "area_angstrom2": 75.5, "film_principal_strains": [0.0029, -0.0349], "angle_as_laid_between_film_shortest_in_plane_bond_and_face_shortest_repeat_degrees": 12.5, "k_mesh": [3, 3, 1], "electron_barrier_with_HSE06_edges_eV": -0.07, "ceramic_HSE06_gap_on_its_mesh_eV": 3.64, "barrier_range_over_the_middle_atoms_eV": 0.21, "barrier_definition": "The bulk's HSE06 conduction edge, lined up on the electrostatic potential at the slab's middle atoms, less the slab's r²SCAN+rVV10 Fermi level. The range is the span of those atoms' line-ups. That span is between single sites of a thin, relaxed slab, and isn't the mean's error. In 173 test designs the innermost atoms alone moved the mean by at most about 0.25 eV.", "bulk_HSE06_and_r2SCAN_edges_seconds_on_16_CPUs": 21, "crystals": ["BiOCl is indexed in P4/nmm, with a = 3.887 Å, c = 7.375 Å, as DFT relaxed it. It started from the Crystallography Open Database's entry 4509949, which PET-MAD relaxed first."], "structure_relaxed_by_PET_MAD": {"cell_angstrom": [[3.887, 7.774, 0.0], [-7.774, 3.887, 0.0], [0.0, 0.0, 31.949]], "elements": ["Cl", "Cl", "Cl", "Cl", "Cl", "Bi", "Bi", "Bi", "Bi", "Bi", "O", "O", "O", "O", "O", "O", "O", "O", "O", "O", "Bi", "Bi", "Bi", "Bi", "Bi", "Cl", "Cl", "Cl", "Cl", "Cl", "Cl", "Cl", "Cl", "Cl", "Cl", "Bi", "Bi", "Bi", "Bi", "Bi", "O", "O", "O", "O", "O", "O", "O", "O", "O", "O", "Bi", "Bi", "Bi", "Bi", "Bi", "Cl", "Cl", "Cl", "Cl", "Cl", "Ni", "Ni", "Ni", "Ni", "Ni", "Ni", "Ni", "Ni", "Ni", "Ni", "Ni", "Ni", "Ni", "Ni", "Ni", "Ni", "Ni", "Ni", "Ni", "Ni", "Ni", "Ni", "Ni", "Ni", "Ni", "Ni", "Ni", "Ni", "Ni", "Ni", "Ni", "Ni", "Ni", "Ni", "Ni", "Ni", "Ni", "Ni", "Ni", "Ni", "Ni", "Ni", "Ni", "Ni", "Ni", "Ni", "Ni", "Ni", "Ni", "Ni", "Ni", "Ni", "Ni", "Ni", "Ni", "Ni", "Ni", "Ni", "Ni", "Ni"], "positions_angstrom": [[-1.946, 3.884, 5.5], [-1.946, 7.771, 5.5], [-5.833, 3.884, 5.5], [1.941, 3.884, 5.5], [1.941, 7.771, 5.5], [-3.888, 5.828, 6.869], [-3.888, 9.715, 6.869], [-0.002, 1.941, 6.869], [-0.002, 5.828, 6.869], [-0.002, 9.715, 6.869], [-3.888, 3.884, 8.122], [-3.888, 7.771, 8.122], [3.885, 7.771, 8.122], [-0.002, 3.884, 8.122], [-0.002, 7.771, 8.122], [-1.945, 5.828, 8.122], [-1.945, 9.715, 8.122], [-5.832, 5.828, 8.122], [1.942, 5.828, 8.122], [-1.945, 1.941, 8.122], [-1.946, 3.884, 9.376], [-1.946, 7.771, 9.376], [-5.833, 3.884, 9.376], [1.941, 3.884, 9.376], [1.941, 7.771, 9.376], [-3.887, 5.83, 10.712], [-3.887, 9.717, 10.712], [-0.0, 1.943, 10.712], [0.0, 5.83, 10.712], [-3.887, 1.943, 10.712], [-1.937, 3.892, 12.983], [-1.936, 7.789, 12.982], [-5.831, 3.887, 12.982], [1.942, 3.899, 12.983], [1.946, 7.782, 12.982], [-3.886, 5.844, 14.224], [-3.887, 9.731, 14.232], [0.0, 1.952, 14.225], [0.0, 5.848, 14.226], [0.0, 9.73, 14.232], [-3.881, 3.905, 15.535], [-3.885, 7.781, 15.535], [3.888, 7.779, 15.548], [0.002, 3.897, 15.522], [0.005, 7.793, 15.547], [-1.948, 5.852, 15.535], [-1.94, 9.73, 15.542], [-5.821, 5.833, 15.533], [1.939, 5.849, 15.54], [-1.932, 1.95, 15.54], [-1.934, 3.902, 16.74], [-1.948, 7.787, 16.747], [-5.821, 3.902, 16.747], [1.94, 3.897, 16.742], [1.945, 7.786, 16.747], [-3.885, 5.853, 18.257], [-3.941, 9.646, 18.18], [0.082, 1.955, 18.155], [-0.065, 5.836, 18.138], [0.063, 9.818, 18.177], [-5.531, 12.819, 20.511], [-6.023, 10.514, 20.504], [-2.646, 15.939, 20.467], [-3.212, 13.61, 20.346], [-7.345, 14.364, 20.35], [-7.851, 12.038, 20.502], [-8.342, 9.713, 20.35], [-5.012, 15.164, 20.471], [-9.168, 15.927, 20.495], [-9.666, 13.607, 20.511], [-10.149, 11.289, 20.476], [-6.814, 16.71, 20.391], [-3.704, 11.284, 20.494], [-11.983, 12.844, 20.362], [-8.625, 18.263, 20.371], [-4.545, 13.821, 22.456], [-5.078, 11.482, 22.479], [-5.58, 9.138, 22.447], [-2.215, 14.574, 22.393], [-6.387, 15.361, 22.398], [-6.89, 13.039, 22.464], [-7.413, 10.691, 22.453], [-4.032, 16.143, 22.445], [-8.172, 16.928, 22.451], [-8.695, 14.594, 22.456], [-9.227, 12.25, 22.478], [-5.839, 17.683, 22.413], [-10.519, 16.151, 22.448], [-11.039, 13.808, 22.461], [-11.559, 11.479, 22.414], [-3.59, 14.802, 24.447], [-4.108, 12.47, 24.447], [-4.627, 10.138, 24.447], [-5.145, 7.806, 24.447], [-5.404, 16.357, 24.447], [-5.922, 14.025, 24.447], [-6.441, 11.693, 24.447], [-6.959, 9.361, 24.447], [-7.218, 17.912, 24.447], [-7.736, 15.58, 24.447], [-8.254, 13.248, 24.447], [-8.773, 10.915, 24.447], [-9.55, 17.134, 24.447], [-10.068, 14.802, 24.447], [-10.586, 12.47, 24.447], [-5.49, 12.729, 26.448], [-6.009, 10.397, 26.448], [-2.64, 15.839, 26.448], [-3.158, 13.507, 26.448], [-7.304, 14.284, 26.448], [-7.823, 11.952, 26.448], [-8.341, 9.62, 26.448], [-4.972, 15.061, 26.448], [-9.118, 15.839, 26.448], [-9.636, 13.507, 26.448], [-10.155, 11.175, 26.448], [-6.786, 16.616, 26.448], [-3.677, 11.175, 26.448], [-11.968, 12.729, 26.448], [-8.6, 18.171, 26.448]]}, "structure_relaxed_by_DFT": {"cell_angstrom": [[3.887, 7.774, 0.0], [-7.774, 3.887, 0.0], [0.0, 0.0, 31.949]], "elements": ["Cl", "Cl", "Cl", "Cl", "Cl", "Bi", "Bi", "Bi", "Bi", "Bi", "O", "O", "O", "O", "O", "O", "O", "O", "O", "O", "Bi", "Bi", "Bi", "Bi", "Bi", "Cl", "Cl", "Cl", "Cl", "Cl", "Cl", "Cl", "Cl", "Cl", "Cl", "Bi", "Bi", "Bi", "Bi", "Bi", "O", "O", "O", "O", "O", "O", "O", "O", "O", "O", "Bi", "Bi", "Bi", "Bi", "Bi", "Cl", "Cl", "Cl", "Cl", "Cl", "Ni", "Ni", "Ni", "Ni", "Ni", "Ni", "Ni", "Ni", "Ni", "Ni", "Ni", "Ni", "Ni", "Ni", "Ni", "Ni", "Ni", "Ni", "Ni", "Ni", "Ni", "Ni", "Ni", "Ni", "Ni", "Ni", "Ni", "Ni", "Ni", "Ni", "Ni", "Ni", "Ni", "Ni", "Ni", "Ni", "Ni", "Ni", "Ni", "Ni", "Ni", "Ni", "Ni", "Ni", "Ni", "Ni", "Ni", "Ni", "Ni", "Ni", "Ni", "Ni", "Ni", "Ni", "Ni", "Ni", "Ni", "Ni", "Ni", "Ni"], "positions_angstrom": [[-1.946, 3.884, 5.5], [-1.946, 7.771, 5.5], [-5.833, 3.884, 5.5], [1.941, 3.884, 5.5], [1.941, 7.771, 5.5], [-3.888, 5.828, 6.869], [-3.888, 9.715, 6.869], [-0.002, 1.941, 6.869], [-0.002, 5.828, 6.869], [-0.002, 9.715, 6.869], [-3.888, 3.884, 8.122], [-3.888, 7.771, 8.122], [3.885, 7.771, 8.122], [-0.002, 3.884, 8.122], [-0.002, 7.771, 8.122], [-1.945, 5.828, 8.122], [-1.945, 9.715, 8.122], [-5.832, 5.828, 8.122], [1.942, 5.828, 8.122], [-1.945, 1.941, 8.122], [-1.946, 3.884, 9.376], [-1.946, 7.771, 9.376], [-5.833, 3.884, 9.376], [1.941, 3.884, 9.376], [1.941, 7.771, 9.376], [-3.887, 5.83, 10.712], [-3.887, 9.717, 10.712], [0.0, 1.943, 10.712], [0.0, 5.83, 10.712], [-3.887, 1.943, 10.712], [-1.939, 3.89, 12.903], [-1.937, 7.79, 12.902], [-5.832, 3.884, 12.901], [1.939, 3.899, 12.903], [1.943, 7.781, 12.904], [-3.887, 5.84, 14.206], [-3.884, 9.729, 14.218], [-0.001, 1.949, 14.21], [0.001, 5.844, 14.212], [-0.003, 9.723, 14.22], [-3.884, 3.903, 15.472], [-3.887, 7.778, 15.471], [3.885, 7.775, 15.486], [-0.001, 3.895, 15.462], [0.005, 7.79, 15.488], [-1.951, 5.847, 15.472], [-1.942, 9.726, 15.48], [-5.825, 5.834, 15.467], [1.934, 5.845, 15.478], [-1.93, 1.95, 15.481], [-1.936, 3.898, 16.701], [-1.954, 7.779, 16.716], [-5.819, 3.903, 16.712], [1.939, 3.896, 16.703], [1.945, 7.783, 16.716], [-3.914, 5.861, 18.11], [-3.92, 9.652, 18.085], [0.068, 1.966, 18.071], [-0.06, 5.823, 18.058], [0.046, 9.798, 18.072], [-5.522, 12.783, 20.525], [-6.026, 10.477, 20.526], [-2.646, 15.904, 20.507], [-3.2, 13.575, 20.376], [-7.336, 14.337, 20.387], [-7.852, 12.014, 20.521], [-8.34, 9.684, 20.382], [-5.007, 15.13, 20.511], [-9.158, 15.897, 20.519], [-9.66, 13.572, 20.524], [-10.154, 11.254, 20.512], [-6.806, 16.678, 20.457], [-3.7, 11.25, 20.512], [-11.983, 12.812, 20.398], [-8.611, 18.23, 20.414], [-4.547, 13.811, 22.487], [-5.066, 11.476, 22.503], [-5.58, 9.14, 22.48], [-2.214, 14.582, 22.431], [-6.374, 15.362, 22.438], [-6.88, 13.034, 22.493], [-7.405, 10.693, 22.486], [-4.034, 16.14, 22.48], [-8.179, 16.917, 22.487], [-8.69, 14.589, 22.481], [-9.217, 12.253, 22.502], [-5.838, 17.692, 22.458], [-10.512, 16.149, 22.468], [-11.029, 13.804, 22.492], [-11.554, 11.475, 22.451], [-3.592, 14.819, 24.49], [-4.111, 12.486, 24.49], [-4.629, 10.154, 24.49], [-5.147, 7.822, 24.49], [-5.406, 16.373, 24.49], [-5.924, 14.041, 24.49], [-6.443, 11.709, 24.49], [-6.961, 9.377, 24.49], [-7.22, 17.928, 24.49], [-7.738, 15.596, 24.49], [-8.257, 13.264, 24.49], [-8.775, 10.932, 24.49], [-9.552, 17.151, 24.49], [-10.07, 14.819, 24.49], [-10.589, 12.486, 24.49], [-5.493, 12.746, 26.492], [-6.011, 10.414, 26.492], [-2.642, 15.855, 26.492], [-3.161, 13.523, 26.492], [-7.306, 14.3, 26.492], [-7.825, 11.968, 26.492], [-8.343, 9.636, 26.492], [-4.974, 15.078, 26.492], [-9.12, 15.855, 26.492], [-9.639, 13.523, 26.492], [-10.157, 11.191, 26.492], [-6.788, 16.633, 26.492], [-3.679, 11.191, 26.492], [-11.971, 12.746, 26.492], [-8.602, 18.187, 26.492]]}, "notes_on_the_results": {"known_limit": "The size of a negative barrier is unsure. Such a value says only that this method finds no barrier, with r²SCAN+rVV10's Fermi level above even HSE06's bulk conduction edge. Electrons can then enter the ceramic and bend its bands over 1 to 3 nm, so the value depends on the depth at which it's read, which here is the middle of a thin slab. On TiO₂ and titanates, and less so on NaTaO₃ and WO₃, a negative value may come more from the line-up than from bending, as it depends on which atoms place the edge. Which atoms place the edge correctly wasn't established.", "warnings": ["The ceramic itself would cleave for less than the work of adhesion, at 0.43 J/m²."]}, "run_times": ["search of a film's placings with PET-MAD (120 atoms): 71 s on 16 vCPUs (AMD EPYC).", "r²SCAN+rVV10 relaxation of a slab (120 atoms): 554 s on 60 vCPUs (AMD EPYC).", "r²SCAN+rVV10 relaxation of a slab, 4 runs (60 atoms): 50 to 672 s each on 16 vCPUs (AMD EPYC, Intel Xeon).", "r²SCAN+rVV10 levels of a slab (120 atoms): 307 s on 60 vCPUs (Intel Xeon)."]}